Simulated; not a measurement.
{"formula": "Li3NbO4", "space_group": "I-43m", "property": "doping limits", "method": {"name": "r²SCAN supercells of the charged native defects, at one k-point, corrected for their size, and set against HSE06's band edges, with the energies of some that come near setting a limit from a larger supercell of 256 atoms", "program": "VASP 6.6.1, with our DFT code for the band edges and the permittivity, and pydefect 0.10.1 for the correction", "known_error": "Where two crystals' limits differed by 0.75 eV or more, the one with the lower value had reached the higher measured carrier density in 26 of 26 p-type pairs, mostly against three oxides, and 36 of 47 n-type ones, and in wide gaps the limits can be too hopeful by 0.7 eV or more."}, "notes": ["The limits are from vacancies of Li, Nb and O; interstitial Li, Nb and O; the antisites O on Li, O on Nb, Li on O, Nb on O, Nb on Li and Li on Nb. Net charges are in brackets, with any spin. With its electrons paired, each is taken at its usual charges, or, if it has none, at growing charges of both signs, up to one that is too great for it, and beyond 4 only as far as its ions' full charges lead. Unpaired electrons are tried where one of those states has a level for them. A listed state needn't be the defect's stable one anywhere in the gap, and at a high charge may include carriers that the host traps beside it. The supercell has 128 atoms, and its images lie 11.9 Å apart. There, at one mean-value k-point, away from Γ, VASP relaxed 117 defect structures with PBEsol, and then, with r²SCAN, each defect's best at each charge that it held. A relaxation stops, often at its first step in the second functional, once it is predicted to gain under 4 meV more in the first or 8 meV in the second, and that gain is counted. One that runs out of steps may have up to 50 meV left. The size correction (after Kumagai and Oba) uses a static permittivity of 17.3.", "A limit is the Fermi level at which the first of these native defects costs nothing, and says nothing of whether a dopant dissolves or is shallow.", "Aligned by the mean electrostatic potential, HSE06's valence-band top lies 0.73 eV below r²SCAN's, and its conduction-band bottom 0.32 eV above r²SCAN's, whose gap is 4.47 eV with the supercell's settings. HSE06 can make a gap this wide too narrow, and both limits too hopeful. In our tests the limits were up to 0.7 eV too hopeful in main-group oxides and nitrides, and the gaps fell shortest in salts, while those of titanates and a tantalate were about right. The chemical potentials are bounded by the crystal's competing phases, calculated in our DFT code with r²SCAN at 0 K, and by O₂ at 1000 K and 1 bar, with free energies from CODATA and the NIST-JANAF tables. Any lower form of its own formula is ignored.", "The remaining notes are on the crystal's structure and ground state.", "In a wide-gap oxide of Ti, V, Nb, Ta, Mo or W, the gap in r²SCAN is typically 0 to 15% below the measured edge of absorption, by our tests."], "caution": "Some of these results are doubtful; see the notes after them.", "values": {"host_band_gap_eV": 5.51, "p_type_limit_above_valence_band_eV": 1.36, "n_type_limit_below_conduction_band_eV": 0.14, "growth_for_these_limits": "the best for each doping", "are_only_lower_bounds": true}, "structure": {"cell": {"a": 8.397}, "sites": [["Li", "24g", 0.1211, 0.1211, 0.3937], ["Nb", "8c", 0.3594, 0.3594, 0.3594], ["O", "8c", 0.1134, 0.1134, 0.1134], ["O", "24g", 0.123, 0.123, 0.6372]], "relaxed_in": "r²SCAN", "starting_structure": "a measured one from the Crystallography Open Database"}, "ground_state": {"method": "r²SCAN", "program": "our DFT code", "energy_above_hull_meV_per_atom": 0, "magnetic_order": "none"}, "notes_on_the_results": {"notes": ["With r²SCAN, VASP also relaxed the defects that come within 0.2 eV of setting a limit in a larger supercell, of 256 atoms whose images lie 14.5 Å apart, and corrected them likewise. That changed their energies by −0.01 eV for interstitial Li (+), +0.10 eV for Nb on Li (4+), 0.00 eV for the O vacancy (2+), +0.11 eV for Li on Nb (4−) and −0.01 eV for the Li vacancy (−). The results include those changes, while the structures and the other defects' energies are the first cell's. The first cell alone gave a p-type limit of 1.37 eV and an n-type limit of 0.16 eV. In our tests, doubling the cell once more moved such defects' pinning levels by 0.03 eV on average, either way, and by 0.16 at most.", "p-type limit: 1.36 eV, counted from the valence-band top into the gap. With the Fermi level there, Nb on Li (4+) and interstitial Li (+) cost nothing. This is in the growth that favours p-type doping most, with chemical potentials, counted from the elements at 0 K, of −2.58 eV for Li, −8.89 eV for Nb and −1.10 eV for O, in equilibrium with O₂ gas at 1000 K and 1 bar.", "In that growth, with the Fermi level at the valence-band top, the formation energies, in the order in which the donors would pin it, are −5.46 eV for Nb on Li (4+), −1.36 eV for interstitial Li (+), −2.35 eV for the O vacancy (2+), −5.60 eV for interstitial Nb (5+), −2.68 eV for Li on O (3+), −2.51 eV for Nb on Li (3+, spin 1/2), −2.66 eV for interstitial Nb (4+, spin 1/2), −2.04 eV for Nb on O (6+, spin 1/2), −1.10 eV for Nb on O (7+), 0.66 eV for Nb on O (5+), 0.69 eV for Li on O (2+, spin 1/2), 1.52 eV for O on Li (3+), 2.61 eV for Nb on O (4+, spin 1/2), 1.81 eV for O on Li (2+, spin 1/2), 1.15 eV for the O vacancy (+, spin 1/2), 6.27 eV for Nb on O (3+), 4.79 eV for O on Nb (2+, spin 3/2), 3.07 eV for O on Li (+), 4.19 eV for Li on O (+), 9.13 eV for Nb on O (2+, spin 1/2), 5.52 eV for O on Nb (+, spin 1) and 14.49 eV for Nb on O (+, spin 1). Where a defect costs more at a greater charge, by these energies it never takes that charge with the Fermi level in the gap. For a lower form of Nb on O (7+) there is only a rough estimate from PBEsol, by which it would pin the Fermi level later. Nb on Li (4+) has 6 O at 1.93 to 2.16 Å, where Li had 6 O at 2.05 to 2.36 Å.", "n-type limit: 0.14 eV, counted from the conduction-band bottom into the gap. With the Fermi level there, Li on Nb (4−) costs nothing. By HSE06's edges that is too near the edge to tell whether n-type doping is hindered. This is in the growth that favours n-type doping most, with chemical potentials, counted from the elements at 0 K, of −0.90 eV for Li, −0.74 eV for Nb and −4.39 eV for O, in equilibrium with solid Li₈Nb₂O₉ from the Materials Project and solid LiNbO₂ from the Materials Project.", "In that growth, with the Fermi level at the conduction-band bottom, the formation energies, in the order in which the acceptors would pin it, are −0.54 eV for Li on Nb (4−), −0.11 eV for the Li vacancy (−), 1.62 eV for the Nb vacancy (5−), 1.48 eV for Li on Nb (3−, spin 1/2), 2.18 eV for Li on O (4−, spin 3/2), 2.36 eV for Li on O (3−, spin 1), 3.25 eV for the Nb vacancy (4−, spin 1/2), 1.88 eV for interstitial O (2−), 3.18 eV for O on Li (3−), 6.76 eV for O on Nb (5−), 2.71 eV for Li on O (2−, spin 1/2), 5.57 eV for Nb on O (3−), 3.81 eV for Nb on O (2−, spin 1/2), 7.72 eV for O on Nb (4−, spin 1/2), 4.44 eV for O on Li (2−, spin 1/2), 3.16 eV for Li on O (−), 9.59 eV for O on Nb (3−), 4.39 eV for Nb on O (−), 4.50 eV for interstitial O (−, spin 1/2), 11.00 eV for O on Nb (2−, spin 1/2), 5.69 eV for O on Li (−) and 13.82 eV for O on Nb (−). Where a defect costs more at a greater charge, by these energies it never takes that charge with the Fermi level in the gap. Li on Nb (4−) has 6 O at 1.96 to 2.38 Å, where Nb had 6 O at 1.88 to 2.16 Å.", "O on Nb (3+) is left out, since it doesn't hold that charge here, and takes electrons from the valence band or from distant atoms. O on Nb (7−) and O on Nb (6−) are left out, since each doesn't hold that charge here, and gives electrons to the conduction band or to distant atoms. Whether a defect holds a charge was tested only in PBEsol or r²SCAN, so a state that is left out might be held with the Fermi level between r²SCAN's band edge and HSE06's. The n-type limit lies beyond r²SCAN's own band edge, so such a state could pin the Fermi level sooner. One of the runs for Nb on O (7+) gave no usable energy, so a cheaper form may have been missed.", "A self-trapped electron in the perfect crystal, which isn't counted here, costs nothing with the Fermi level 0.64 eV below the conduction-band bottom, so by this method it pins the Fermi level there first."]}, "run_times": {"this_property": ["Our DFT code, r²SCAN single point (32 atoms, 32 k-points): 11 s on 4 vCPUs (AMD EPYC).", "Our DFT code, HSE06 single point with band energies (32 atoms, 3×3×3 k-mesh, bands at 3 k-points): 59 s on 16 vCPUs (AMD EPYC).", "Our DFT code, r²SCAN single point with band energies (32 atoms, 4×4×4 k-mesh, bands at 4 k-points): 7 s on 4 vCPUs (AMD EPYC).", "Our DFT code, r²SCAN DFPT Γ-point phonons, permittivity and Born charges with their ground state (32 atoms, 32 k-points, further k-points of its own for the field's response): 29 s on 16 vCPUs (AMD EPYC).", "pydefect, finite-size charge corrections, 173 runs: 2 to 4 s each on 4 vCPUs (AMD EPYC), summing to 7.2 min.", "Its runs, timed or not, include those on the perfect crystal, and any on an element, but not those behind its hull of competing phases."]}}